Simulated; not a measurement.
{"material": "NiAs on ZnO(0001)", "family": "contacts to zinc oxide and gallium oxide", "design": {"semiconductor": "ZnO", "face": "(0001)", "contact": "NiAs"}, "name": "NiAs on ZnO(0001)", "semiconductor": "ZnO", "semiconductor_face": "(0001)", "contact": "NiAs", "contact_structure": "NiAs type", "contact_space_group": "P6_3/mmc", "spin": "none, so any magnetic order is left out", "terminating_element": null, "segregated_element": null, "method": "Periodic cells of alternating semiconductor and contact, each with two interfaces and its own orientation of the contact, which takes the strain. The learned potential PET-MAD chose each cell's endings and arrangement. Our DFT code then relaxed all but the semiconductor's middle in r²SCAN (PAW, 480 eV). A barrier joins r²SCAN's Fermi level to the bulk's HSE06 band edges through the electrostatic potential in that middle, with spin–orbit coupling in the valence edge. It is the named face's, and the interface energy is the mean of that face's and the opposite one's. The interface energy is against the bulk semiconductor and the strained contact, whose strain energy is the learned potential's, at the chemical potentials given, which are in the middle of any range that is left free, and against the pure element for any added atoms. That with no reservoir has each cell at the potentials that favour it least, of those that the two crystals allow. A relaxation has settled once its forces are under 0.12 eV/Å and the next step promises under 0.03 eV, or once they are under 0.35 eV/Å and two steps have gained under 0.03 eV.", "check_against_measurements": {"summary": "This method failed its comparison with measurements on such contacts. Against published electron barriers of 28 contacts on ZnO and β-Ga₂O₃, it was 0.57 eV off (root mean square), and 0.28 eV too low on average. The difference between two contacts was 0.75 eV off, which is worse than the 0.25 eV of predicting none, as it makes barriers vary with the metal far more than measured ones do. Compounds and interface energies are unchecked. That comparison came before the search was made to favour stoichiometric faces, and a rerun of most of its cases was still worse than predicting none. The calculated gaps of ZnO and β-Ga₂O₃ are only 2.50 and 4.19 eV, against a measured 3.35 (as quoted in Allen's thesis, University of Canterbury, 2008) and 4.88 (as quoted by Mock et al., Physical Review B 96, 245205, 2017), so hole barriers are probably too low. So these values are this method's, and aren't known to be a real contact's.", "properties": {}}, "notes": ["with one cell, the barrier is that of the arrangement found, and another search could give a different one", "on this polar face the barrier is rough, as the potential's slope in the semiconductor's middle is followed in a straight line to the face", "arsenic's chemical potential is against its layers as r²SCAN relaxed them, which lie much further apart than in grey arsenic", "every interface is clean and at 0 K; the search lets the outer 3 to 4 Å of each crystal mix, which for a reactive metal can take up most or all of the contact, as that may be only 11 Å thick", "the search is short and can miss the lowest arrangement, and the barriers have no image lowering or band bending", "the k-mesh is shifted to leave out the zone's centre, so states at a band's very edge aren't sampled; a negative barrier means that the Fermi level lies in the band, and its size is rough", "VASP supplied the band edges' small steps from the k-mesh to the true extrema, and the spin–orbit shift", "the search could add or remove outer atoms, so the element that meets the contact needn't be the one that usually ends this face"], "caution": "Some of these results are doubtful; see the notes after them.", "electron_barrier_eV": -1.1, "hole_barrier_eV": 3.6, "hse06_band_gap_eV": 2.5, "interface_energy_J_per_m2": 1.3, "interface_energy_with_no_reservoir_J_per_m2": 2.38, "values_are": "means over the cells", "cells_without_a_result": 0, "barrier_standard_error_eV": 0.27, "barrier_standard_error_is": "from the 0.27 eV by which such a contact's cells usually scatter", "chemical_potentials_against_the_elements_eV": {"Zn": -1.64, "O": -1.64, "Ni": -0.29, "As": -0.29}, "cells": [{"contact_face": "(0001)", "contact_strains_percent": [3.8, 3.8], "area_angstrom2": 36.3, "formula": "As21Ni21O36Zn33", "electron_barrier_eV": -1.1, "hole_barrier_eV": 3.6, "interface_energy_J_per_m2": 1.3, "rough_electron_barrier_at_the_opposite_face_eV": 1.21, "k_mesh": [6, 6, 1], "largest_force_eV_per_angstrom": 0.08, "relaxation_settled": true, "thickest_mixed_layer_angstrom": 0.0, "contact_atoms": 42, "contact_atoms_over_3.6_angstrom_from_the_semiconductors": 28, "structure_from_the_learned_potential": {"lattice_angstrom": [[6.478, 0.0, 0.0], [-3.239, 5.61, 0.0], [3.595, -1.268, 39.737]], "species": ["Ni", "Ni", "Ni", "As", "As", "As", "Ni", "Ni", "Ni", "O", "O", "O", "O", "Zn", "Zn", "Zn", "Zn", "O", "O", "O", "O", "Zn", "Zn", "Zn", "Zn", "O", "O", "O", "O", "Zn", "Zn", "Zn", "Zn", "O", "O", "O", "O", "Zn", "Zn", "Zn", "Zn", "O", "O", "O", "O", "Zn", "Zn", "Zn", "Zn", "O", "O", "O", "O", "Zn", "Zn", "Zn", "Zn", "O", "O", "O", "O", "Zn", "Zn", "Zn", "Zn", "Zn", "O", "O", "O", "O", "Zn", "Zn", "Zn", "Zn", "O", "O", "O", "O", "As", "As", "As", "Ni", "Ni", "Ni", "As", "As", "As", "Ni", "Ni", "Ni", "As", "As", "As", "Ni", "Ni", "Ni", "As", "As", "As", "Ni", "Ni", "Ni", "As", "As", "As", "Ni", "Ni", "Ni", "As", "As", "As"], "cartesian_positions_angstrom": [[1.042, 3.82, -14.852], [-2.046, 5.6, -14.851], [4.275, 1.772, -14.851], [0.006, 1.863, -13.691], [3.247, 3.735, -13.662], [0.007, 5.603, -13.458], [1.24, 3.442, -12.518], [-2.48, 5.616, -12.516], [4.495, 2.143, -12.516], [1.56, 2.913, -10.74], [-3.114, 5.612, -10.742], [4.802, 2.699, -10.742], [-0.002, 5.612, -10.598], [0.004, 1.869, -10.118], [3.111, 1.85, -10.111], [1.665, 4.801, -10.112], [-1.535, 4.571, -10.109], [0.002, 1.871, -8.15], [3.206, 1.886, -8.131], [1.649, 4.699, -8.131], [-1.613, 4.639, -8.13], [0.0, 5.611, -7.54], [1.603, 2.836, -7.502], [4.842, 2.775, -7.501], [-3.204, 5.61, -7.502], [0.008, 0.003, -5.528], [4.856, 2.798, -5.528], [0.0, 5.611, -5.551], [1.614, 2.812, -5.528], [1.619, 4.685, -4.908], [3.23, 1.865, -4.908], [-1.611, 4.671, -4.908], [0.0, 1.87, -4.902], [1.619, 4.675, -2.929], [3.239, 1.87, -2.929], [-1.619, 4.675, -2.929], [0.0, 1.87, -2.929], [0.0, 0.0, -2.296], [4.858, 2.805, -2.296], [0.0, 5.61, -2.296], [1.619, 2.805, -2.296], [0.0, 0.0, -0.316], [4.858, 2.805, -0.316], [0.0, 5.61, -0.316], [1.619, 2.805, -0.316], [1.619, 4.675, 0.316], [3.239, 1.87, 0.316], [-1.619, 4.675, 0.316], [0.0, 1.87, 0.316], [1.619, 4.675, 2.296], [3.239, 1.87, 2.296], [-1.619, 4.675, 2.296], [0.0, 1.87, 2.296], [0.0, 0.0, 2.929], [4.858, 2.805, 2.929], [0.0, 5.61, 2.929], [1.619, 2.805, 2.929], [-0.012, -0.038, 4.906], [4.863, 2.808, 4.98], [0.017, 5.63, 4.919], [1.599, 2.801, 4.936], [1.61, 4.673, 5.553], [3.21, 1.872, 5.517], [-1.605, 4.722, 5.483], [0.012, 1.808, 5.483], [-1.562, 2.851, 7.676], [-1.57, 4.739, 7.492], [-0.046, 1.719, 7.514], [1.591, 4.669, 7.53], [3.222, 1.935, 7.562], [1.48, 2.814, 8.065], [3.244, 0.018, 8.206], [3.222, 5.502, 8.31], [3.621, 2.472, 9.998], [1.563, 2.373, 9.946], [3.547, 4.446, 9.95], [3.726, 0.519, 10.026], [-0.978, 2.547, 10.988], [0.705, 2.477, 11.473], [3.41, 4.561, 11.765], [3.454, 0.422, 11.82], [4.376, 2.519, 12.629], [1.307, 0.653, 12.746], [1.324, 4.289, 12.761], [2.503, 2.471, 14.078], [-0.781, 4.282, 14.013], [5.71, 0.644, 14.029], [4.664, 2.461, 15.186], [1.471, 4.37, 15.209], [1.489, 0.551, 15.2], [3.611, 0.591, 16.433], [0.358, 2.464, 16.384], [3.611, 4.34, 16.426], [4.702, 2.463, 17.627], [1.45, 4.331, 17.626], [1.452, 0.609, 17.623], [2.529, 2.467, 18.833], [-0.712, 4.332, 18.832], [5.77, 0.596, 18.836], [4.681, 2.47, 20.046], [1.456, 4.338, 20.044], [1.451, 0.59, 20.042], [3.606, 0.596, 21.243], [0.368, 2.466, 21.239], [3.606, 4.336, 21.288], [4.698, 2.446, 22.467], [1.424, 4.339, 22.467], [1.459, 0.616, 22.467], [2.533, 2.481, 23.649], [-0.731, 4.333, 23.65], [5.774, 0.581, 23.651]]}, "structure_relaxed_in_r2scan": {"lattice_angstrom": [[6.478, 0.0, 0.0], [-3.239, 5.61, 0.0], [3.631, -1.213, 39.781]], "species": ["Ni", "Ni", "Ni", "As", "As", "As", "Ni", "Ni", "Ni", "O", "O", "O", "O", "Zn", "Zn", "Zn", "Zn", "O", "O", "O", "O", "Zn", "Zn", "Zn", "Zn", "O", "O", "O", "O", "Zn", "Zn", "Zn", "Zn", "O", "O", "O", "O", "Zn", "Zn", "Zn", "Zn", "O", "O", "O", "O", "Zn", "Zn", "Zn", "Zn", "O", "O", "O", "O", "Zn", "Zn", "Zn", "Zn", "O", "O", "O", "O", "Zn", "Zn", "Zn", "Zn", "Zn", "O", "O", "O", "O", "Zn", "Zn", "Zn", "Zn", "O", "O", "O", "O", "As", "As", "As", "Ni", "Ni", "Ni", "As", "As", "As", "Ni", "Ni", "Ni", "As", "As", "As", "Ni", "Ni", "Ni", "As", "As", "As", "Ni", "Ni", "Ni", "As", "As", "As", "Ni", "Ni", "Ni", "As", "As", "As"], "cartesian_positions_angstrom": [[1.012, 3.848, -14.874], [-2.027, 5.576, -14.875], [4.265, 1.73, -14.868], [0.002, 1.863, -13.686], [3.244, 3.733, -13.65], [0.01, 5.606, -13.368], [1.21, 3.508, -12.537], [-2.417, 5.62, -12.537], [4.459, 2.088, -12.53], [1.556, 2.93, -10.747], [-3.093, 5.622, -10.749], [4.801, 2.692, -10.751], [0.006, 5.615, -10.46], [0.008, 1.878, -10.118], [3.102, 1.873, -10.11], [1.696, 4.808, -10.11], [-1.54, 4.56, -10.108], [0.004, 1.873, -8.139], [3.205, 1.899, -8.113], [1.666, 4.699, -8.111], [-1.618, 4.632, -8.111], [0.005, 5.613, -7.58], [1.604, 2.841, -7.5], [4.845, 2.774, -7.499], [-3.196, 5.614, -7.499], [0.011, 0.005, -5.514], [4.856, 2.797, -5.514], [0.0, 5.612, -5.557], [1.613, 2.815, -5.514], [1.616, 4.691, -4.922], [3.229, 1.863, -4.922], [-1.606, 4.674, -4.922], [0.0, 1.872, -4.91], [1.619, 4.675, -2.929], [3.239, 1.87, -2.929], [-1.619, 4.675, -2.929], [0.0, 1.87, -2.929], [0.0, 0.0, -2.296], [4.858, 2.805, -2.296], [0.0, 5.61, -2.296], [1.619, 2.805, -2.296], [0.0, 0.0, -0.316], [4.858, 2.805, -0.316], [0.0, 5.61, -0.316], [1.619, 2.805, -0.316], [1.619, 4.675, 0.316], [3.239, 1.87, 0.316], [-1.619, 4.675, 0.316], [0.0, 1.87, 0.316], [1.619, 4.675, 2.296], [3.239, 1.87, 2.296], [-1.619, 4.675, 2.296], [0.0, 1.87, 2.296], [0.0, 0.0, 2.929], [4.858, 2.805, 2.929], [0.0, 5.61, 2.929], [1.619, 2.805, 2.929], [-0.012, -0.04, 4.894], [4.866, 2.804, 4.959], [0.017, 5.628, 4.905], [1.596, 2.799, 4.925], [1.61, 4.674, 5.56], [3.212, 1.872, 5.52], [-1.605, 4.717, 5.493], [0.01, 1.805, 5.498], [-1.565, 2.833, 7.716], [-1.576, 4.721, 7.489], [-0.044, 1.707, 7.519], [1.587, 4.665, 7.53], [3.22, 1.92, 7.544], [1.49, 2.809, 8.074], [3.233, 0.008, 8.219], [3.221, 5.494, 8.336], [3.622, 2.472, 10.047], [1.566, 2.369, 9.95], [3.55, 4.442, 9.968], [3.712, 0.512, 10.027], [-0.957, 2.5, 10.994], [0.715, 2.461, 11.477], [3.402, 4.502, 11.799], [3.423, 0.409, 11.817], [4.377, 2.443, 12.62], [1.297, 0.611, 12.729], [1.3, 4.289, 12.745], [2.516, 2.483, 14.081], [-0.751, 4.313, 14.062], [5.727, 0.675, 14.048], [4.666, 2.497, 15.165], [1.52, 4.397, 15.18], [1.503, 0.593, 15.178], [3.627, 0.617, 16.419], [0.38, 2.502, 16.388], [3.619, 4.38, 16.441], [4.723, 2.507, 17.615], [1.451, 4.367, 17.629], [1.452, 0.656, 17.625], [2.523, 2.476, 18.827], [-0.719, 4.348, 18.847], [5.753, 0.606, 18.859], [4.653, 2.48, 20.053], [1.456, 4.333, 20.054], [1.429, 0.578, 20.059], [3.592, 0.581, 21.249], [0.345, 2.454, 21.236], [3.59, 4.322, 21.343], [4.689, 2.395, 22.489], [1.392, 4.312, 22.487], [1.441, 0.606, 22.493], [2.545, 2.494, 23.672], [-0.701, 4.366, 23.68], [5.789, 0.62, 23.706]]}}], "notes_on_the_results": {"known_limit": "This design's search didn't favour stoichiometric faces.", "notes": ["in cell 1 the two interfaces together hold much more O than the semiconductor's formula gives, as the search could add and remove atoms; a real contact with less O to draw on could have another barrier", "at electron barriers under 0.37 eV the Fermi level is inside r²SCAN's own conduction band, whose electrons may hold the barrier up", "the search could add or remove atoms at the chemical potentials given, as if from a reservoir, and the interface energy includes what that gained; had the two crystals been their only source, with pure elements left over, the same cells would give 2.38 J/m², or less if those elements reacted in turn"]}, "run_times": ["structure search with the learned potential PET-MAD (111 atoms): 695 s on 16 vCPUs (AMD EPYC).", "r²SCAN relaxation in our DFT code (111 atoms): 74 s on 16 vCPUs (AMD EPYC).", "r²SCAN single point in our DFT code (111 atoms): 566 s on 16 vCPUs (AMD EPYC)."]}